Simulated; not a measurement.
{"formula": "Ti5Ge2As2", "space_group": "Cmce", "property": "electric field gradients and quadrupole couplings", "method": {"name": "r²SCAN", "program": "dft", "known_error": "In our tests on 74 crystals, 83 quadrupole couplings of various elements lay typically 10% from the measured ones, and within 25% four times in five, though small ones can be far off."}, "notes": ["The gradients are for atoms at rest. Vzz is the tensor's principal value of largest size. A coupling is the size of eQVzz/h, for the isotope's tabulated quadrupole moment Q (Stone, IAEA, INDC(NDS)-0833, 2021). A site's number counts its element's sites in the structure's order."], "caution": "Some of these results are doubtful; see the notes after them.", "values": {"sites": {"Ti1": {"Vzz_1e21_V_per_m2": 1.54, "asymmetry": 0.68, "isotope": "49Ti", "quadrupole_coupling_size_MHz": 9.18, "highest_NQR_line_MHz": 1.87}, "Ti2": {"Vzz_1e21_V_per_m2": -2.23, "asymmetry": 0.68, "isotope": "49Ti", "quadrupole_coupling_size_MHz": 13.3, "highest_NQR_line_MHz": 2.72}, "Ge": {"Vzz_1e21_V_per_m2": 6.67, "asymmetry": 0.21, "isotope": "73Ge", "quadrupole_coupling_size_MHz": 31.6, "highest_NQR_line_MHz": 5.25}, "As": {"Vzz_1e21_V_per_m2": 4.78, "asymmetry": 0.7, "Vzz_axis": "at 90° to its shortest bond (to Ti)", "isotope": "75As", "quadrupole_coupling_size_MHz": 35.9, "highest_NQR_line_MHz": 19.4}}}, "structure": {"cell": {"a": 12.797, "b": 6.786, "c": 6.714}, "sites": [["Ti", "4a", 0, 0, 0], ["Ti", "16g", 0.1371, 0.162, 0.3358], ["Ge", "8f", 0, 0.1346, 0.633], ["As", "8d", 0.2019, 0, 0]], "relaxed_in": "r²SCAN", "starting_structure": "a guess, made by putting other elements into another crystal's structure, and relaxing or resizing it with learned potentials"}, "ground_state": {"method": "r²SCAN", "program": "dft", "energy_above_hull_meV_per_atom": 0, "magnetic_order": "none"}, "notes_on_the_results": {"notes": ["By Löwdin's projections, As's p orbital along the axis of Vzz holds 1.29 electrons, and the two across it 1.32 each on average. These counts move charge from anions to cations, so they compare only between sites with like neighbours, and to about 0.03 electron. In our tests an imbalance of under 0.2 electron followed the gradient poorly.", "At Ti1, Ti2 and Ge, a coarser mesh of k-points may change the gradient by up to a quarter, or by 0.04 × 10²¹ V/m² where it is small."]}, "run_times": {"this_property": ["r²SCAN single point with electric field gradients, 2 runs (18 atoms): 13 s (336 k-points) and 20 s (672 k-points) on 16 vCPUs (AMD EPYC).", "r²SCAN single point (18 atoms, 336 k-points): 18 s on 16 vCPUs (AMD EPYC).", "Together these used 14 vCPU-minutes."]}}